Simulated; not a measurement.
{"formula": "GeSe", "space_group": "Pnma", "property": "a dopant's or impurity's charge states, levels and formation energy", "of": {"defect": "interstitial C"}, "series": ["Guests between the atoms in GeSe (Pnma)", "C between the atoms in different crystals"], "results": {"r²SCAN+rVV10": {"method": {"name": "r²SCAN+rVV10 supercell at one k-point, searched from several starting structures in PBEsol, corrected for its size, and set against HSE06's band edges, with the energies of the states that are stable or nearly so from a larger supercell of 96 atoms at four k-points", "program": "VASP 6.6.1 for the supercells and the alignment of the band edges, and our DFT code for the host's permittivities, gap in HSE06 and competing phases, with our own scripts for the search, the relaxations and the size correction", "known_error": "As it's run here, against 10 measured levels of interstitials (all in Si or Ge), this method was 0.08 eV off on average, or 7% of the gap (18% at worst), where guessing mid-gap is 27% off. Any that it didn't find in the gap (2) count as at its edge. That passed our mark. The tests of the method as it's run here weren't blind: the calculation, and our rules for which values count, were refined after results on those cases had been seen, though nothing was fitted to them. Formation energies were checked only for 8 interstitial 3d metals in Si, and were 0.43 eV (16%) from measured ones on average, and mostly too low.", "formation_energies": "They are VASP's, all raised by 0.04 eV, which is our DFT code's difference from it on single points at a charge of −2, each with its own elements. That is because VASP's PAW files here are lighter."}, "values": {"host_band_gap_in_HSE06_eV": 1.36, "stable_charges": [2, 1, 0, -1, -2], "transition_levels": [{"charges": "+2/+1", "above_valence_band_eV": 0.23, "below_conduction_band_eV": 1.13}, {"charges": "+1/0", "above_valence_band_eV": 0.37, "below_conduction_band_eV": 0.99}, {"charges": "0/-1", "above_valence_band_eV": 0.47, "below_conduction_band_eV": 0.89}, {"charges": "-1/-2", "above_valence_band_eV": 0.53, "below_conduction_band_eV": 0.83}], "formation_energy_with_fermi_level_at_valence_band_top_eV": {"+4": 4.0, "+3": 3.66, "+2": 3.1, "+1": 3.33, "0": 3.7, "-1": 4.17, "-2": 4.69}, "formation_energy_with_fermi_level_in_mid_gap_eV": 3.34, "growth_for_these_energies": {"favours_the_defect": "most", "chemical_potentials_from_elements_at_0_K_eV": {"C": 0.0}, "in_equilibrium_with": ["elemental C"]}, "unpaired_electrons": {"+2": 0, "+1": 1, "0": 0, "-1": 1, "-2": 0}}, "bader_charges": {"method": "Bader's partition of r²SCAN+rVV10's density in our DFT code, on VASP's structures and spins, in units of e. They are usually much smaller than formal charges.", "by_the_cell's_charge": {"+2": {"guest": -1.02, "nearest_neighbours": [{"element": "Ge", "count": 3, "mean_charge": 0.99, "in_the_perfect_crystal": 0.69}, {"element": "Se", "count": 1, "mean_charge": -0.17, "in_the_perfect_crystal": -0.69}]}, "+1": {"guest": -1.07, "nearest_neighbours": [{"element": "Ge", "count": 3, "mean_charge": 0.92, "in_the_perfect_crystal": 0.69}, {"element": "Se", "count": 1, "mean_charge": -0.19, "in_the_perfect_crystal": -0.69}]}, "0": {"guest": -1.14, "nearest_neighbours": [{"element": "Ge", "count": 3, "mean_charge": 0.87, "in_the_perfect_crystal": 0.69}, {"element": "Se", "count": 1, "mean_charge": -0.21, "in_the_perfect_crystal": -0.69}]}, "−1": {"guest": -1.17, "nearest_neighbours": [{"element": "Ge", "count": 3, "mean_charge": 0.76, "in_the_perfect_crystal": 0.69}, {"element": "Se", "count": 1, "mean_charge": -0.23, "in_the_perfect_crystal": -0.69}]}, "−2": {"guest": -1.22, "nearest_neighbours": [{"element": "Ge", "count": 3, "mean_charge": 0.72, "in_the_perfect_crystal": 0.69}, {"element": "Se", "count": 1, "mean_charge": -0.32, "in_the_perfect_crystal": -0.69}]}}}, "second_code": {"method": "Our DFT code repeated the stable states in r²SCAN+rVV10 as single points on VASP's structures and spins, with its own PAW files and its own energies of the elements. It then searched each for a lower electronic state, with the spin free and the atoms held. The structures, the band edges, any change in a larger supercell and any hydrogen-like estimate are taken from the first calculation, so those aren't checked.", "levels_above_valence_band": {"(+2/+1)": {"VASP_eV": 0.23, "dft_eV": 0.23, "difference_as_percent_of_the_gap": 0.1}, "(+1/0)": {"VASP_eV": 0.37, "difference_as_percent_of_the_gap": 0.9}, "(0/−1)": {"VASP_eV": 0.47, "dft_eV": 0.47, "difference_as_percent_of_the_gap": -0.3}, "(−1/−2)": {"VASP_eV": 0.53, "dft_eV": 0.54, "difference_as_percent_of_the_gap": 0.8}}, "formation_energy_from_the_elements_in_mid_gap": {"VASP_eV": 3.3, "dft_eV": 3.34, "difference_as_percent": 1.1}, "search_by_charge": {"+2": "It found no state more than 0.05 eV lower.", "+1": "It found no state more than 0.05 eV lower.", "0": "It found no state more than 0.05 eV lower.", "−1": "It found no state more than 0.05 eV lower.", "−2": "It found no state more than 0.05 eV lower."}}, "g0w0": {"method": "Our DFT code ran G₀W₀ from r²SCAN, without spin–orbit coupling, on the host's own cell, with a k-mesh of 4×3×2, and on the defect's closed shells, with the supercell's 48 sites and one k-point. A closed shell's quasiparticle gives the level with the atoms held, and our own code corrects that for the cell's size, taking its charge as a point. VASP's energy of the relaxation that follows is added where an electron leaves, and subtracted where one arrives. A level that takes several electrons at once is the mean of its steps. These levels weren't converged in the cell's size or checked against measurements, and a d or f level can depend strongly on the functional from which G₀W₀ starts.", "host's_gap_eV": 1.49, "levels": {"(+2/+1)": {"r²SCAN+rVV10's_level_as_percent_of_HSE06's_gap": 17, "G₀W₀'s_level_above_its_valence_band_eV": 0.34, "as_percent_of_its_gap": 23, "steps": [{"from_charge": 2, "to_charge": 1, "G₀W₀'s_level_with_the_atoms_held_eV": 0.69, "r²SCAN+rVV10's_relaxation_energy_eV": 0.39, "change_in_a_larger_supercell_eV": 0.03}]}, "(+1/0)": {"r²SCAN+rVV10's_level_as_percent_of_HSE06's_gap": 27, "G₀W₀'s_level_above_its_valence_band_eV": 0.4, "as_percent_of_its_gap": 27, "steps": [{"from_charge": 0, "to_charge": 1, "G₀W₀'s_level_with_the_atoms_held_eV": 0.13, "r²SCAN+rVV10's_relaxation_energy_eV": 0.17, "change_in_a_larger_supercell_eV": 0.1}]}, "(0/−1)": {"r²SCAN+rVV10's_level_as_percent_of_HSE06's_gap": 35, "no_value_in_G₀W₀": "Some of the charge went to a band."}, "(−1/−2)": {"r²SCAN+rVV10's_level_as_percent_of_HSE06's_gap": 39, "G₀W₀'s_level_above_its_valence_band_eV": 0.59, "as_percent_of_its_gap": 39, "steps": [{"from_charge": -2, "to_charge": -1, "G₀W₀'s_level_with_the_atoms_held_eV": 0.45, "change_in_a_larger_supercell_eV": -0.03}]}}}}, "HSE06": {"method": {"name": "HSE06 supercell at one k-point, with the atoms relaxed from where r²SCAN+rVV10 left them after a search in PBEsol, and corrected for its size, with r²SCAN+rVV10's changes of energy in a larger supercell of 96 atoms at four k-points", "program": "Our DFT code, after the semilocal runs in VASP 6.6.1, with our own scripts for the search, the relaxations and the size correction", "known_error": "As it's run here, against 9 measured levels of interstitials (all in Si or Ge), this method was 0.13 eV off on average, or 12% of the gap (28% at worst), where guessing mid-gap is 26% off. Any that it didn't find in the gap (2) count as at its edge. That missed our pass mark, since it lacked over a fifth of the levels. It gave no value for 1 more. The tests of the method as it's run here weren't blind: the calculation, and our rules for which values count, were refined after results on those cases had been seen, though nothing was fitted to them."}, "values": {"host_band_gap_eV": 1.37, "stable_charges": [2, 1, 0, -2], "further_charges_may_be_stable": true, "transition_levels": [{"charges": "+2/+1", "above_valence_band_eV": 0.32, "below_conduction_band_eV": 1.04}, {"charges": "+1/0", "above_valence_band_eV": 0.36, "below_conduction_band_eV": 1.01}, {"charges": "0/-2", "above_valence_band_eV": 0.59, "below_conduction_band_eV": 0.78}]}}, "DD-RSH-CAM": {"method": {"name": "DD-RSH-CAM supercell at one k-point, with the atoms relaxed from where r²SCAN+rVV10 left them after a search in PBEsol, and corrected for its size, with r²SCAN+rVV10's changes of energy in a larger supercell of 96 atoms at four k-points", "program": "Our DFT code, after the semilocal runs in VASP 6.6.1, with our own scripts for the search, the relaxations and the size correction", "known_error": "As it's run here, against 9 measured levels of interstitials (all in Si or Ge), this method was 0.23 eV off on average, or 20% of the gap (54% at worst), and mostly too high, where guessing mid-gap is 26% off. Any that it didn't find in the gap (2) count as at its edge. That missed our pass mark, since it lacked over a fifth of the levels. It gave no value for 1 more. The tests of the method as it's run here weren't blind: the calculation, and our rules for which values count, were refined after results on those cases had been seen, though nothing was fitted to them."}, "values": {"host_band_gap_eV": 1.31, "stable_charges": [2, 1, 0, -2], "further_charges_may_be_stable": true, "transition_levels": [{"charges": "+2/+1", "above_valence_band_eV": 0.3, "below_conduction_band_eV": 1.0}, {"charges": "+1/0", "below_conduction_band_eV": 0.92}, {"charges": "0/-2", "above_valence_band_eV": 0.59, "below_conduction_band_eV": 0.71}]}}}, "formation_energy_from_the_elements_in_mid_gap": {"about": "The guest comes from its element at 0 K, and any atom that it replaces returns to its own, so no compound limits their chemical potentials. The Fermi level is in the middle of HSE06's gap, and each method has its own lowest charge there. The elements have r²SCAN's structures and magnetic orders in each method, but for weak moments and moves worth under 0.05 eV, and any change that r²SCAN found in a larger supercell is added in each. Unless it's noted otherwise, the r²SCAN and rev-vdW-DF2 values are VASP's, shifted by our DFT code's difference from it on single points in r²SCAN. The HSE06 value comes from the same code and supercells as its levels, with no dispersion forces. The rev-vdW-DF2 value comes from single points in VASP on r²SCAN's structures and spins, at each charge within 0.5 eV of the lowest in r²SCAN. HSE06's and rev-vdW-DF2's formation energies haven't been checked against measurements.", "r²SCAN+rVV10": {"program": "VASP, shifted towards our DFT code", "charge": -2, "energy_eV": 3.34}, "HSE06": {"program": "our DFT code", "charge": -2, "energy_eV": 3.53, "by_charge_with_fermi_level_at_valence_band_top_eV": {"+2": 3.04, "+1": 3.36, "0": 3.72, "−2": 4.89}}, "rev-vdW-DF2": {"program": "VASP, shifted towards our DFT code", "charge": -2, "energy_eV": 3.31}, "agreement": {"on_the_sign": "they agree", "spread_eV": 0.22, "spread_as_percent_of_the_mean_size": 6}}, "explaining_quantities": {"about": "These are for the first supercell, and the charges that came out stable, except those whose energy is only an estimate. Each functional relaxes from the last one's structure, and stops once it's predicted to gain under 8 meV more (16 in r²SCAN, after its first step), so distances may be a few hundredths of an Å off its own minimum, or still the last one's. One k-point can split bonds that should be equal, by as much as 6% for a soft centre in a narrow gap, and so a splitting of that size doesn't show a real distortion. A guest's move off its site may be false too. Orbitals are Kohn–Sham ones at the supercell's one k-point, which misses the band edges, and count from that functional's own valence-band top with no correction for the cell's charge, so they aren't transition levels. The nearest atoms needn't all be bonded.", "host_band_edges_on_r²SCAN+rVV10's_structure_with_the_mean_potentials_aligned": {"r²SCAN+rVV10": {"valence_band_top_eV": 0.0, "conduction_band_bottom_eV": 1.02}, "HSE06": {"valence_band_top_eV": -0.15, "conduction_band_bottom_eV": 1.21}}, "host_static_permittivity_in_r²SCAN_principal_values": [16.9, 17.6, 22.3], "r²SCAN+rVV10": {"moments_and_shares": "within VASP's atomic spheres", "by_charge": {"+2": {"nearest_atoms_Å": {"Ge": [2.03, 2.08, 2.17]}, "largest_move_of_a_host_atom_Å": 0.52, "the_cell's_moment_μB": 0, "highest_filled_orbital": {"eV": -0.27, "percent_on_the_guest": 1}, "lowest_empty_orbital": {"eV": 0.62, "percent_on_the_guest": 12}}, "+1": {"nearest_atoms_Å": {"Ge": [2.0, 2.11, 2.12]}, "largest_move_of_a_host_atom_Å": 0.6, "the_cell's_moment_μB": 1, "moment_on_the_guest_μB": 0.13, "highest_filled_orbital": {"eV": 0.05, "percent_on_the_guest": 10}, "lowest_empty_orbital": {"eV": 0.39, "percent_on_the_guest": 12}}, "0": {"nearest_atoms_Å": {"Ge": [2.0, 2.1, 2.12]}, "largest_move_of_a_host_atom_Å": 0.61, "the_cell's_moment_μB": 0, "highest_filled_orbital": {"eV": 0.09, "percent_on_the_guest": 11}, "lowest_empty_orbital": {"eV": 1.2, "percent_on_the_guest": 3}}, "-1": {"nearest_atoms_Å": {"Ge": [2.02, 2.08, 2.12]}, "largest_move_of_a_host_atom_Å": 1.19, "the_cell's_moment_μB": 1, "moment_on_the_guest_μB": 0.08, "highest_filled_orbital": {"eV": 0.06, "percent_on_the_guest": 7}, "lowest_empty_orbital": {"eV": 0.3, "percent_on_the_guest": 9}}, "-2": {"nearest_atoms_Å": {"Ge": [2.0, 2.07, 2.12]}, "largest_move_of_a_host_atom_Å": 1.14, "the_cell's_moment_μB": 0, "highest_filled_orbital": {"eV": 0.08, "percent_on_the_guest": 7}, "lowest_empty_orbital": {"eV": 1.46, "percent_on_the_guest": 0}}}}, "HSE06": {"moments_and_shares": "Hirshfeld's and Voronoi's, in our DFT code", "by_charge": {"+2": {"nearest_atoms_Å": {"Ge": [2.01, 2.04, 2.18]}, "largest_move_of_a_host_atom_Å": 0.54, "the_cell's_moment_μB": 0, "highest_filled_orbital": {"eV": -0.29, "percent_on_the_guest": 0}, "lowest_empty_orbital": {"eV": 1.19, "percent_on_the_guest": 9}}, "+1": {"nearest_atoms_Å": {"Ge": [1.99, 2.1, 2.12]}, "largest_move_of_a_host_atom_Å": 0.63, "the_cell's_moment_μB": 1, "moment_on_the_guest_μB": 0.17, "highest_filled_orbital": {"eV": 0.04, "percent_on_the_guest": 11}, "lowest_empty_orbital": {"eV": 0.71, "percent_on_the_guest": 14}}, "0": {"nearest_atoms_Å": {"Ge": [1.99, 2.09, 2.11]}, "largest_move_of_a_host_atom_Å": 0.62, "the_cell's_moment_μB": 0, "highest_filled_orbital": {"eV": 0.1, "percent_on_the_guest": 11}, "lowest_empty_orbital": {"eV": 1.61, "percent_on_the_guest": 1}}, "-2": {"nearest_atoms_Å": {"Ge": [1.99, 2.06, 2.11]}, "largest_move_of_a_host_atom_Å": 1.14, "the_cell's_moment_μB": 0, "highest_filled_orbital": {"eV": 0.08, "percent_on_the_guest": 8}, "lowest_empty_orbital": {"eV": 1.83, "percent_on_the_guest": 0}}}}, "DD-RSH-CAM": {"moments_and_shares": "Hirshfeld's and Voronoi's, in our DFT code", "by_charge": {"+2": {"nearest_atoms_Å": {"Ge": [2.02, 2.06, 2.17]}, "largest_move_of_a_host_atom_Å": 0.55, "the_cell's_moment_μB": 0, "highest_filled_orbital": {"eV": -0.27, "percent_on_the_guest": 0}, "lowest_empty_orbital": {"eV": 1.08, "percent_on_the_guest": 10}}, "+1": {"nearest_atoms_Å": {"Ge": [2.0, 2.11, 2.12]}, "largest_move_of_a_host_atom_Å": 0.63, "the_cell's_moment_μB": 1, "highest_filled_orbital": {"eV": 0.08, "percent_on_the_guest": 10}, "lowest_empty_orbital": {"eV": 0.74, "percent_on_the_guest": 13}}, "0": {"nearest_atoms_Å": {"Ge": [1.99, 2.1, 2.12]}, "largest_move_of_a_host_atom_Å": 0.62, "the_cell's_moment_μB": 0, "highest_filled_orbital": {"eV": 0.11, "percent_on_the_guest": 11}, "lowest_empty_orbital": {"eV": 1.57, "percent_on_the_guest": 1}}, "-2": {"nearest_atoms_Å": {"Ge": [2.0, 2.06, 2.12]}, "largest_move_of_a_host_atom_Å": 1.13, "the_cell's_moment_μB": 0, "highest_filled_orbital": {"eV": 0.08, "percent_on_the_guest": 8}, "lowest_empty_orbital": {"eV": 1.77, "percent_on_the_guest": 0}}}}}, "structure": {"host": {"relaxed_in": "r²SCAN+rVV10", "relaxed_by": "our DFT code", "cell": {"a": 10.967, "b": 3.797, "c": 4.549}, "sites": [["Ge", "4c", 0.1245, 0.25, 0.1161], ["Se", "4c", 0.3517, 0.25, 0.9891]], "starting_structure": "a measured one from the Crystallography Open Database"}, "defect_in_r²SCAN+rVV10": {"supercell_vectors_Å": [[0.0, -3.797, -9.098], [0.0, -11.391, 0.0], [-10.967, 0.0, -4.549]], "the_16_nearest_atoms_from_the_guest_by_charge_Å": {"+2": [["Se", -0.92, -0.05, 1.71], ["Ge", 1.98, 0.07, 0.41], ["Ge", -0.8, -1.47, -1.23], ["Ge", -0.49, 1.81, -1.09], ["Se", -0.94, 0.16, -3.01], ["Se", 2.38, -1.85, 1.78], ["Se", 2.29, 2.1, 1.67], ["Se", -2.96, 1.94, -0.59], ["Se", -3.07, -1.79, -0.52], ["Ge", -3.49, 0.12, 1.07], ["Ge", -0.5, 2.08, 3.34], ["Se", 2.31, -1.73, -2.97], ["Se", -0.87, -3.64, 1.87], ["Ge", 2.04, -3.68, -0.1], ["Se", 4.16, 0.18, -0.68], ["Se", 2.29, 2.06, -2.95]], "+1": [["Se", -0.94, -0.13, 1.69], ["Ge", 1.96, 0.04, 0.4], ["Ge", -0.53, 1.67, -1.17], ["Ge", -0.52, -1.69, -1.18], ["Se", -0.92, -0.05, -3.04], ["Se", 2.37, -1.95, 1.68], ["Se", 2.35, 2.04, 1.66], ["Se", -2.99, 1.76, -0.67], ["Se", -2.95, -1.96, -0.64], ["Ge", -3.48, -0.1, 0.97], ["Ge", -0.59, 1.93, 3.33], ["Se", -0.92, 3.73, 1.6], ["Se", 4.1, 0.08, -0.76], ["Ge", 1.93, -3.78, -0.18], ["Se", 2.27, -1.84, -3.11], ["Se", 2.27, 1.96, -3.07]], "0": [["Se", -0.98, 0.15, -1.66], ["Ge", 1.96, -0.05, -0.39], ["Ge", -0.49, -1.66, 1.2], ["Ge", -0.4, 1.74, 1.14], ["Se", -0.94, 0.1, 3.07], ["Se", -2.99, -1.75, 0.71], ["Se", 2.45, 1.94, -1.66], ["Se", 2.41, -2.03, -1.66], ["Se", -2.91, 1.97, 0.67], ["Ge", -3.5, 0.1, -0.91], ["Ge", -0.65, -1.85, -3.29], ["Se", -0.97, -3.66, -1.53], ["Se", 4.1, -0.03, 0.82], ["Ge", 1.92, 3.74, 0.16], ["Se", 2.23, 1.85, 3.13], ["Se", 2.24, -1.96, 3.07]], "-1": [["Se", 1.2, 0.06, 1.48], ["Ge", -1.83, -0.06, 0.85], ["Ge", 0.59, -1.64, -1.13], ["Ge", 0.5, 1.64, -1.25], ["Se", -1.8, -1.97, -1.84], ["Se", -1.93, 1.94, -1.8], ["Se", -1.64, 1.83, 2.64], ["Se", -1.6, -1.88, 2.66], ["Se", 0.46, 3.72, 0.42], ["Se", 0.5, -3.74, 0.47], ["Se", 0.38, 0.02, -3.84], ["Ge", 0.87, -1.9, 3.29], ["Ge", 0.77, 1.92, 3.33], ["Ge", -2.12, 0.0, -3.48], ["Ge", 3.51, -0.11, -2.16], ["Ge", -1.93, 3.83, 1.11]], "-2": [["Se", 1.34, 0.02, 1.39], ["Ge", -1.84, -0.05, 0.78], ["Ge", 0.68, -1.58, -1.16], ["Ge", 0.59, 1.6, -1.26], ["Se", -1.69, -1.98, -1.9], ["Se", -1.83, 1.95, -1.87], ["Se", -1.5, 1.82, 2.62], ["Se", -1.48, -1.86, 2.62], ["Se", 0.57, 3.74, 0.41], ["Se", 0.61, -3.73, 0.45], ["Ge", 0.94, 1.87, 3.21], ["Ge", 0.98, -1.87, 3.2], ["Se", 0.53, 0.01, -3.86], ["Ge", -1.95, 0.0, -3.55], ["Ge", 3.62, -0.12, -2.19], ["Ge", -1.77, -3.85, 1.1]]}}}, "notes": {"on all the methods": ["Charges from +4 to −2 were calculated, in a supercell of 48 atoms whose images lie 9.9 Å apart. There, at one mean-value k-point, away from Γ, VASP relaxed 118 defect structures with PBEsol, and then, with r²SCAN+rVV10, the best at each charge that the defect held. A relaxation stops, often at its first step in the second functional, once it is predicted to gain under 4 meV more in the first or 8 meV in the second (16 after its first step), and that gain is counted. One that runs out of steps may have up to 50 meV left. The size correction (after Kumagai and Oba) uses a static permittivity of 17 to 22 by axis. Of the structures in PBEsol, 60 began from random places, at charges of +2, +1, 0, −1 and −2, and six of these came to no usable end. Where PBEsol left other forms near the best there, the lowest few were relaxed in r²SCAN+rVV10 too. Last, four in PBEsol began from the best structure of a nearby charge. That stage, with its finds carried to nearby charges, lowered the first supercell's own state by 0.06 eV at 0. Since the first supercell's size can decide between close structures, three more of them, at charges of +2 and −1, were relaxed in r²SCAN+rVV10 in a larger one too. No clearly lower state came of that.", "Only its likeliest places and some random ones were calculated, so a lower one may have been missed.", "A guest that takes a host atom's site, and leaves that atom between the others, can count as this defect too, but the search often misses such forms. The values aren't compared with those of the two as separate defects, which may cost less.", "At a charge of 0 the larger supercell changed the energy by far more than is usual, so the two cells may have relaxed to different structures, and the energies and levels there are less sure.", "Only the nearest neighbours are listed, so longer bonds may be left out.", "Every value leaves out spin–orbit coupling, which in r²SCAN+rVV10 narrows the host's gap by 0.02 eV (2%).", "The host was relaxed with its symmetry kept. On a coarser k-mesh that both codes took, VASP's gap with the supercell's PAW files differs from our DFT code's in HSE06 by −0.004 eV (−0.3%), and in DD-RSH-CAM by +0.037 eV (+2.8%).", "DD-RSH-CAM's share of exact exchange comes from the electronic permittivity in r²SCAN, and wasn't made self-consistent. Fitted to the screening in the random-phase approximation on r²SCAN's bands, its inverse range is 1.23 Å⁻¹.", "The search can still miss a lower structure. In 91 settled defects of a random sample, twelve further random starting structures at each charge that they held lowered the least energy at some Fermi level by over 0.1 eV in 11, in r²SCAN's first supercell. The median of those falls was 0.4 eV (17% of the gap), and the largest 1.9 eV. Counting unstable charges too, 27 of 424 states fell by over 0.1 eV. This record's values include no such further random structures.", "At a charge of 0, the stage with random starts replaced the search's earlier state, for a gain of under 0.5 eV. That earlier state didn't go on to any larger supercell or hybrid, where it could be the lower. ", "To scale any error here, 0.1 eV is 7.4% of this crystal's gap in HSE06. The tests and other runs of ours that the methods' notes cite mostly used earlier builds of the programs."], "on r²SCAN+rVV10": ["Aligned by the mean electrostatic potential, HSE06's valence-band top lies 0.15 eV below r²SCAN+rVV10's, and its conduction-band bottom 0.19 eV above r²SCAN+rVV10's, whose gap is 1.02 eV with the supercell's settings. Unless it is said below, a deep level stays put while those edges move, so its depth changes by that edge's shift.", "With r²SCAN+rVV10, VASP also relaxed the states that are stable or nearly so in a larger supercell, of 96 atoms whose images lie 14.2 Å apart, and corrected them likewise. That changed their energies by +0.33 eV at +2, +0.36 eV at +1, +0.46 eV at 0, +0.10 eV at −1 and +0.07 eV at −2. In that cell they and the perfect crystal were last relaxed with four k-points in place of one, which by itself changed their energies by up to 0.11 eV. The results include those changes, while the structures and the relaxation that follows a capture are the first cell's. Any other charge takes the change of the nearest one that was repeated. Counting from the valence-band top, the first cell alone gave (+2/+1) at 0.20 eV; (+1/0) at 0.27 eV; (0/−2) at 0.69 eV. A still larger cell might move (+1/0), (0/−1) and the formation energy by up to as much again, either way.", "At a charge of −1 the defect can capture an electron from the conduction-band bottom, which frees 0.83 eV. The atoms then move, by 2.8 amu^½ Å in mass-weighted distance, and give 0.20 eV to phonons, so the emission peaks at 0.63 eV. Of that relaxation, 0.08 eV is the correction for the cell's size, mostly for the ions' polarisation beyond it. The motion and its forces are only those within the cell. By the forces that set off that motion, the phonons' mean energy is 28 meV, and so the Huang–Rhys factor is 7.1. That makes the band 0.18 eV wide at half its height in the cold, and 0.25 eV at 300 K. The two states' parabolas cross 0.50 eV up, which is the classical barrier to capture without light. Any error in HSE06's gap passes into these energies. Stiff modes rule the phonons' mean energy, so the Huang–Rhys factor is a lower bound. In our tests of an earlier version of this method in GaN, emission peaks were 0.15 to 0.9 eV too low, or 4 to 26% of its gap.", "At a charge of +4, +2 and −2 at least one starting structure didn't settle, or moved atoms too far out for this cell, and is left out. That near the valence-band top, and at so high a charge, (+2/+1) may not lie in the gap at all, given the error of the correction for the cell's size.", "The size correction reaches 1.6 eV in the first supercell, so the energy at a charge of +4 is less sure. The charges +1, 0 and −1 are stable by 0.07 eV at most, which is within this method's error, so they may not all be stable.", "The chemical potentials rest on energies at 0 K in r²SCAN+rVV10, by our DFT code, of the elements, the host and any competing phases, each relaxed within its symmetry and searched for lower magnetic states in small cells. Those phases were picked from lists of known and predicted crystals by earlier calculations and learned potentials' estimates, so one may have been missed. Unmeasured cells that seem to be only the host with a little of the guest weren't counted."], "on HSE06": ["Our DFT code then relaxed the perfect cell and eight of the defect's structures in HSE06, on the same lattice but without dispersion forces. The perfect cell's atoms moved by up to 0.02 Å, which gained 0.01 eV, and the defect's structures were given the same moves beforehand. The valence-band top and the gap of 1.37 eV are HSE06's by our DFT code for the crystal's own cell, whose atoms were relaxed likewise, but on a k-mesh and with its symmetry kept. That widened the gap by 0.01 eV.", "At each structure's end our DFT code searched for a lower electronic state, with the net spin free. The atoms were held in that search, so it can miss a state that is lower only once they have moved. For the states that count it found none more than 0.03 eV lower.", "With r²SCAN+rVV10, VASP also relaxed the states that are stable or nearly so in a larger supercell, of 96 atoms whose images lie 14.2 Å apart, and corrected them likewise. That changed their energies by +0.33 eV at +2, +0.36 eV at +1, +0.46 eV at 0, +0.10 eV at −1 and +0.07 eV at −2. In that cell they and the perfect crystal were last relaxed with four k-points in place of one, which by itself changed their energies by up to 0.11 eV. HSE06 wasn't run in that cell, and its energies at those charges are given the same changes. A still larger cell might move a level by up to as much again, either way. Any other charge takes the change of the nearest one that was repeated.", "As the Fermi level rises through the gap, the defect's charge goes from +2 to +1, then 0, then −2. (+2/+1) lies 0.32 eV above the valence-band top and 1.04 eV below the conduction-band bottom. (+1/0) lies 0.36 eV above the valence-band top and 1.01 eV below the conduction-band bottom. (0/−2) lies 0.59 eV above the valence-band top and 0.78 eV below the conduction-band bottom. It takes more than one electron at once, but there the charge −1 lies 0.07 eV higher, so near that a negative U isn't shown.", "Counting from the valence-band top, the study from r²SCAN+rVV10's energies, in HSE06's gap of 1.36 eV on r²SCAN's structure, has (+2/+1) at 0.23 eV; (+1/0) at 0.37 eV; (0/−1) at 0.47 eV; (−1/−2) at 0.53 eV.", "The defect's own relaxation in HSE06 gained 0.04 eV at +4, 0.08 eV at +3, 0.06 eV at +2, 0.03 eV at +1, 0.04 eV at 0, 0.02 eV at −1 and 0.02 eV at −2.", "The following capture's numbers are only for information, and aren't settled, since one of its two states isn't counted as stable. At a charge of 0 the defect can capture an electron from the conduction-band bottom, which frees 0.71 eV. Its luminescence isn't settled, since with the atoms held the charge of −1 didn't stay on the defect, so these numbers are only for information. The atoms then rearrange, by 20.6 amu^½ Å in mass-weighted distance, and give 0.57 eV to phonons, so the emission peaks at 0.14 eV. An atom moves by 1.5 Å or more, even to the nearest copy of the final structure. By the forces that set off that motion, the phonons' mean energy is 7 meV, and so the Huang–Rhys factor is 83. That makes the band 0.15 eV wide at half its height in the cold, and 0.40 eV at 300 K. The two states' parabolas cross 0.01 eV up, which is the classical barrier to capture without light. Any error in HSE06's gap passes into these energies. This capture is at the level (0/−1), 0.66 eV above the valence-band top and 0.71 eV below the conduction-band bottom. That isn't among the levels above, since the state at a charge of −1 misses being stable by 0.07 eV where it comes nearest. In that state, with one unpaired electron and 44% of the atoms' spin on one Ge, one Se and one C, it has 1 Se at 1.90 Å and 3 Ge at 2.02 to 2.11 Å, and one Se atom has moved 1.2 Å away from it.", "At a charge of +4, +2 and −2 at least one starting structure didn't settle, or moved atoms too far out for this cell, and is left out.", "The charge +1 is stable by only 0.02 eV, which is within this method's error, so it may not be stable at all."], "on DD-RSH-CAM": ["Our DFT code then relaxed the perfect cell and eight of the defect's structures in DD-RSH-CAM, on the same lattice but without dispersion forces. The perfect cell's atoms moved by up to 0.02 Å, which gained 0.01 eV, and the defect's structures were given the same moves beforehand. The valence-band top and the gap of 1.31 eV are DD-RSH-CAM's by our DFT code for the crystal's own cell, whose atoms were relaxed likewise, but on a k-mesh and with its symmetry kept. That hardly changed the gap. DD-RSH-CAM's share of exact exchange falls from 100% at short range to 8% at long range, which is the inverse of the crystal's electronic permittivity, and is half way between at 0.4 Å.", "At each structure's end our DFT code searched for a lower electronic state, with the net spin free. The atoms were held in that search, so it can miss a state that is lower only once they have moved. For the states that count it found none more than 0.03 eV lower.", "With r²SCAN+rVV10, VASP also relaxed the states that are stable or nearly so in a larger supercell, of 96 atoms whose images lie 14.2 Å apart, and corrected them likewise. That changed their energies by +0.33 eV at +2, +0.36 eV at +1, +0.46 eV at 0, +0.10 eV at −1 and +0.07 eV at −2. In that cell they and the perfect crystal were last relaxed with four k-points in place of one, which by itself changed their energies by up to 0.11 eV. DD-RSH-CAM wasn't run in that cell, and its energies at those charges are given the same changes. A still larger cell might move a level by up to as much again, either way. Any other charge takes the change of the nearest one that was repeated.", "As the Fermi level rises through the gap, the defect's charge goes from +2 to +1, then 0, then −2. (+2/+1) lies 0.30 eV above the valence-band top and 1.00 eV below the conduction-band bottom. (+1/0) lies 0.38 eV above the valence-band top and 0.92 eV below the conduction-band bottom. (0/−2) lies 0.59 eV above the valence-band top and 0.71 eV below the conduction-band bottom. It takes more than one electron at once, but there the charge −1 lies 0.05 eV higher, so near that a negative U isn't shown.", "Counting from the valence-band top, the study from r²SCAN+rVV10's energies, in HSE06's gap of 1.4 eV, has (+2/+1) at 0.23 eV; (+1/0) at 0.37 eV; (0/−1) at 0.47 eV; (−1/−2) at 0.53 eV. That puts (+2/+1) 1.13 eV, (+1/0) 0.99 eV, (0/−1) 0.88 eV and (−1/−2) 0.83 eV below HSE06's conduction-band bottom.", "The defect's own relaxation in DD-RSH-CAM gained 0.02 eV at +4, 0.06 eV at +3, 0.03 eV at +2, 0.02 eV at +1, 0.02 eV at 0, 0.02 eV at −1 and 0.02 eV at −2.", "The following capture's numbers are only for information, and aren't settled, since one of its two states isn't counted as stable. At a charge of 0 the defect can capture an electron from the conduction-band bottom, which frees 0.66 eV. Its luminescence isn't settled, since with the atoms held the charge of −1 didn't stay on the defect, so these numbers are only for information. The atoms then rearrange, by 20.4 amu^½ Å in mass-weighted distance, and give 0.50 eV to phonons, so the emission peaks at 0.16 eV. An atom moves by 1.5 Å or more, even to the nearest copy of the final structure. By the forces that set off that motion, the phonons' mean energy is 7 meV, and so the Huang–Rhys factor is 76. That makes the band 0.13 eV wide at half its height in the cold, and 0.38 eV at 300 K. The two states' parabolas cross 0.01 eV up, which is the classical barrier to capture without light. Any error in DD-RSH-CAM's gap passes into these energies. This capture is at the level (0/−1), 0.65 eV above the valence-band top and 0.66 eV below the conduction-band bottom. That isn't among the levels above, since the state at a charge of −1 misses being stable by 0.05 eV where it comes nearest. In that state, with one unpaired electron and 41% of the atoms' spin on one Ge, one Se and one C, it has 1 Se at 1.90 Å and 3 Ge at 2.02 to 2.11 Å, and one Se atom has moved 1.2 Å away from it.", "At a charge of +4, +2 and −2 at least one starting structure didn't settle, or moved atoms too far out for this cell, and is left out.", "The charge +1 is stable by only 0.04 eV, which is within this method's error, so it may not be stable at all."]}, "run_times": ["HSE06 single point, with a search for lower states, in our DFT code, 2 runs (48 to 49 atoms): 538 to 837 s each on 8 vCPUs (Intel Xeon).", "HSE06 relaxation, with a search for lower states, in our DFT code, 9 runs (48 to 49 atoms): 336 to 3,260 s each on 8 vCPUs (AMD EPYC, Intel Xeon).", "HSE06 band edges of the host in our DFT code, 2 runs (8 atoms): 18 to 19 s each on 16 vCPUs (AMD EPYC).", "HSE06 relaxation of the host's own cell in our DFT code (8 atoms): 38 s on 8 vCPUs (Intel Xeon).", "DD-RSH-CAM single point, with a search for lower states, in our DFT code, 2 runs (48 to 49 atoms): 437 to 445 s each on 8 vCPUs (AMD EPYC, Intel Xeon).", "DD-RSH-CAM relaxation, with a search for lower states, in our DFT code, 9 runs (48 to 49 atoms): 379 to 3,766 s each on 8 vCPUs (AMD EPYC, Intel Xeon).", "DD-RSH-CAM band edges of the host in our DFT code, 2 runs (8 atoms): 24 to 34 s each on 16 vCPUs (AMD EPYC).", "DD-RSH-CAM relaxation of the host's own cell in our DFT code (8 atoms): 96 s on 8 vCPUs (Intel Xeon).", "HSE06 single point of a reference in our DFT code (4 atoms): 16 s on 8 vCPUs (AMD EPYC).", "r²SCAN+rVV10 single point, with a search for lower states, in our DFT code, 6 runs (48 to 49 atoms): 46 to 148 s each on 8 vCPUs (AMD EPYC, Intel Xeon).", "r²SCAN+rVV10 single point of a reference in our DFT code (4 atoms): 10 s on 8 vCPUs (Intel Xeon).", "G₀W₀ of the host in our DFT code (8 atoms): 31 s on 16 vCPUs (Intel Xeon).", "G₀W₀ of a doped supercell in our DFT code, 3 runs (49 atoms): 64 to 92 s each on 16 vCPUs (Intel Xeon)."]}